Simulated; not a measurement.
{"formula": "SrPdAuGe2", "space_group": "I-4m2", "property": "orbital make-up of the electronic states", "method": {"name": "r²SCAN, with Löwdin's projections of the states", "program": "our DFT code", "known_error": "In our tests on 61 crystals, our DFT code and VASP agreed within 0.05 eV on a centre and 1 point on a share nine times in ten, but another choice of orbitals often changes a share by 10 to 60% of itself, and typically moves a centre by 0.1 eV, or by 0.3 for an early metal's d and 0.7 for a metal's p."}, "notes": ["Our DFT code projects the states on free atoms' orbitals, made orthogonal by Löwdin's method, and our own script averages over energy, so counts and shares are approximate.", "A shell's centre is the mean energy of the middle 80% of its filled states, over all its element's atoms, and its marks are the means around their 10% and 90% points. Its count includes its share of the bonds, so a formally empty shell has one too.", "Energies are from the Fermi level, and states are counted down to −12 eV, or −17 for Ge 4s and Ge 4p. A shell may have gaps between its marks, so its centre is a mean and needn't be a level. Weight in a distant band can pull a mark far out, and the centre too.", "Densities of states are of both spins, and are converged to about 5%, except beside narrow peaks and in dips. Those at the Fermi level are averaged over about 0.1 eV, so beside a steep edge they take in its tail.", "The rest of the states lies in shells that aren't named, such as most elements' outer s, or in no orbital, as between the atoms. Most metals' empty p shells aren't projected on, so their neighbours' counts and shares take in part of that weight.", "The empty d shell of Sr is projected on for the shares, and not for the counts.", "The d shell of Sr is wide enough to take in part of the neighbours' states, so its weight at the Fermi level can be too high.", "These states are calculated without spin–orbit coupling, which would split Au 5d."], "structure": {"cell": {"a": 4.476, "c": 10.273}, "sites": [["Sr", "2a", 0, 0, 0], ["Pd", "2c", 0, 0.5, 0.25], ["Au", "2d", 0, 0.5, 0.75], ["Ge", "4e", 0, 0, 0.3754]], "relaxed_in": "r²SCAN", "starting_structure": "a calculated one from the Alexandria database"}, "values": {"filled_shells": {"Pd 4d": {"electrons_per_atom": 9.4, "centre_eV": -3.1, "lower_mark_eV": -4.5, "upper_mark_eV": -1.4}, "Au 5d": {"electrons_per_atom": 9.6, "centre_eV": -5.18, "lower_mark_eV": -6.2, "upper_mark_eV": -3.3}, "Ge 4s": {"electrons_per_atom": 1.6, "centre_eV": -8.77, "lower_mark_eV": -10.6, "upper_mark_eV": -2.4}, "Ge 4p": {"electrons_per_atom": 3.2, "centre_eV": -3.18, "lower_mark_eV": -6.5, "upper_mark_eV": -0.5}}, "states_at_the_fermi_level_per_eV_per_atom": 0.44, "mean_states_per_eV_per_atom_in_ranges_from_the_fermi_level": {"−1.5 to 0 eV": 0.54, "−0.3 to 0 eV": 0.48, "0 to 0.3 eV": 0.39, "0 to 1.5 eV": 0.31}, "shares_at_the_fermi_level_percent": {"Ge 4p": 44, "Sr 4d": 20, "Pd 4d": 16, "Au 5d": 7, "Ge 4s": 5, "the rest": 8}, "states_at_the_fermi_level_per_eV_per_atom_of_its_element": {"Sr 4d": 0.44, "Pd 4d": 0.36, "Au 5d": 0.15, "Ge 4s": 0.053, "Ge 4p": 0.49}}, "ground_state": {"method": "r²SCAN", "program": "our DFT code", "energy_above_hull_meV_per_atom": 11, "magnetic_order": "none"}, "notes_on_the_results": {"notes": ["Within 1.5 eV of the Fermi level the density of states, per eV and atom and averaged over about 0.1 eV, is highest (0.80) at the lower end of that range. Within 1.5 eV of the Fermi level it is lowest (0.22) at the upper end of that range."]}, "run_times": {"this_property": ["Our DFT code, r²SCAN single point with density of states, 2 runs (5 atoms, 9×9×9 k-mesh, 16×16×16 k-mesh for the density of states): 63 to 64 s each on 4 vCPUs (AMD EPYC).", "Of these, the runs added for the analysis of the shells (methods run: r²SCAN) used 4.3 vCPU-minutes.", "Of these, the runs added for the analysis of the Fermi level (methods run: r²SCAN) used 4.2 vCPU-minutes.", "A calculation may also rest on runs that weren't added for it."]}}